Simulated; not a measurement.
{"formula": "Sr2GdCu2RuO8", "space_group": "P4/mbm", "property": "electric field gradients and quadrupole couplings", "method": {"name": "r²SCAN+U (U = 3 eV on Cu)", "program": "dft", "known_error": "In our tests on 74 crystals, none a known magnet or with a U, 83 quadrupole couplings lay typically 10% from the measured ones, but small ones can be far off, and in four salts with nearly degenerate d orbitals Fe's Mössbauer splittings were mostly 1.6 to 3 times too large."}, "notes": ["The gradients are for atoms at rest. Vzz is the tensor's principal value of largest size. A coupling is the size of eQVzz/h, for the isotope's tabulated quadrupole moment Q (Stone, IAEA, INDC(NDS)-0833, 2021). A site's number counts its element's sites in the structure's order.", "Spin–orbit coupling is left out, which can move the gradients at and beside Gd. In our tests it moved some heavy elements' by next to nothing, and Bi's in Bi₂Se₃ by over half.", "The gradient at Gd is less sure than the known error says: in our tests on three metals, Gd's was 0.4 to 1.6 times the measured one.", "The gradients are those of the magnetic state, whose order, uneven filling of the orbitals or slight distortion can give a site a gradient or an asymmetry that the structure's symmetry forbids. Where it makes a site's atoms differ, the largest is given. An NQR line leaves out the hyperfine field of that order, which would split it.", "The remaining notes are on the crystal's structure and ground state.", "r²SCAN+U can choose the wrong magnetic order, or give one to a crystal that really has none."], "caution": "The crystal's structure or ground state is in some doubt; see the notes after the results.", "values": {"sites": {"Sr": {"Vzz_1e21_V_per_m2": 1.44, "asymmetry": 0.44, "isotope": "87Sr", "quadrupole_coupling_size_MHz": 10.6, "highest_NQR_line_MHz": 1.74}, "Gd": {"Vzz_1e21_V_per_m2": -7.29, "asymmetry": 0.2, "isotope": "155Gd", "quadrupole_coupling_size_MHz": 224, "highest_NQR_line_MHz": 113}, "Cu": {"Vzz_1e21_V_per_m2": -10.1, "asymmetry": 0.0, "Vzz_axis": "along c", "isotope": "63Cu", "quadrupole_coupling_size_MHz": 53.6, "highest_NQR_line_MHz": 26.8}, "Ru": {"Vzz_1e21_V_per_m2": -14.5, "asymmetry": 0.0, "isotope": "101Ru", "quadrupole_coupling_size_MHz": 161, "highest_NQR_line_MHz": 48.3}, "O1": {"Vzz_1e21_V_per_m2": 6.29, "asymmetry": 0.0, "isotope": "17O", "quadrupole_coupling_size_MHz": 3.9, "highest_NQR_line_MHz": 1.17}, "O2": {"Vzz_1e21_V_per_m2": 10.7, "asymmetry": 0.36, "isotope": "17O", "quadrupole_coupling_size_MHz": 6.61, "highest_NQR_line_MHz": 1.94}, "O3": {"Vzz_1e21_V_per_m2": 9.63, "asymmetry": 0.28, "isotope": "17O", "quadrupole_coupling_size_MHz": 5.96, "highest_NQR_line_MHz": 1.76}}}, "structure": {"cell": {"a": 5.419, "c": 11.597}, "sites": [["Sr", "4f", 0, 0.5, 0.1945], ["Gd", "2c", 0, 0.5, 0.5], ["Cu", "4e", 0, 0, 0.3578], ["Ru", "2a", 0, 0, 0], ["O", "4e", 0, 0, 0.1662], ["O", "4g", 0.1902, 0.6902, 0], ["O", "8k", 0.2507, 0.7507, 0.3723]], "relaxed_in": "r²SCAN+U (U = 3 eV on Cu)", "starting_structure": "a calculated one from the Materials Project"}, "ground_state": {"method": "r²SCAN+U", "program": "dft", "energy_above_hull_meV_per_atom": 15, "magnetic_order": "antiferromagnetic", "kind_of_order_is_decided_in_this_method": false}, "notes_on_the_results": {"notes": ["By Löwdin's projections, Cu's d orbitals hold 9.31 electrons, and dxy + dx²−y² − (dxz + dyz)/2 − dz² is −0.54, with z along the axis of Vzz. These counts move charge from anions to cations, so they compare only between sites with like neighbours, and to about 0.03 electron. A positive imbalance makes Vzz more positive, but uneven p orbitals, which aren't counted, often outweigh it.", "At Sr, Gd, Ru, O1, O2 and O3, a coarser mesh of k-points may change the gradient by up to a quarter, or by 0.04 × 10²¹ V/m² where it is small.", "The remaining notes are on the crystal's structure and ground state.", "Learned potentials relaxed some other structures of this formula and put them higher, and DFT didn't calculate them, so one may still be lower.", "The magnetic order is undecided, since the lowest states are too close to rank with confidence.", "The electrons with a U may settle in several states, and this is the lowest that a search found in this cell.", "The crystal comes out as a metal with its U, which suits insulators: a U favours moments, and an order of charges or orbitals that would open a gap can be missed.", "The ground state leaves out spin–orbit coupling, which is strong on Ru, and can change or remove the moments, and with them the order and any gap."]}, "run_times": {"this_property": ["r²SCAN+U single point with electric field gradients, 2 runs (28 atoms, spin-polarised): 4.8 min (192 k-points) and 4.9 min (294 k-points) on 16 vCPUs (AMD EPYC).", "r²SCAN+U single point (28 atoms, 392 k-points, spin-polarised): 8.1 min on 16 vCPUs (AMD EPYC).", "Together these used 4.7 vCPU-hours."]}}